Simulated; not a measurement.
{"formula": "C32H24N2O14Rh2", "space_group": "P-1", "property": "relaxed structure and formation energy", "method": {"name": "r²SCAN+rVV10", "program": "dft", "known_error": "On molecular and organic crystals with hydrogen in our tests, none with a Hubbard U, it put 14 formation energies 0.1 eV per atom below their measured enthalpies, and made volumes 5% too small, on average. Its competing phases and elements may have used any of our builds. Put on one zero, their energies agreed within 0.13 meV per atom in nine of ten, but about one magnetic run in fifty ended in another state."}, "notes": ["DFT took every step of the relaxation. No distortion of lower symmetry was looked for, except any that an order of spins or orbitals brings, so the crystal may be unstable against one.", "The hull is built from a list of measured and predicted phases of these elements, in the same method. Most of those were relaxed by a learned potential and then loosely by DFT, which in a few left the potential's cell as it was.", "In our tests the cohesive energies of 22 transition metals missed by 0.4 eV per atom on average, and a compound carries its elements' errors in proportion.", "The formation energy leaves out zero-point energy, which matters with so much hydrogen.", "An organic compound can lie far above the hull and still keep, since its bonds change only over high barriers.", "The groups are judged by their atoms' distances, and leave out bonds to metals.", "A label such as H1 counts that element's sites, in the structure's order.", "The formation energy is relative to N₂ molecules, H₂ molecules, fcc Rh, graphite and O₂ molecules.", "Our list of phases has no other structure of this formula, so none was compared.", "Where the moments lie on non-metals, the gap in r²SCAN+rVV10 can be far narrower than a hybrid functional's.", "r²SCAN+rVV10 can choose the wrong magnetic order, or give one to a crystal that really has none."], "caution": "Some of these results are doubtful; see the notes after them.", "structure": {"cell": {"a": 9.475, "b": 10.157, "c": 10.212, "alpha": 76.36, "beta": 63.33, "gamma": 64.52}, "sites": [["N", "2i", 0.1464, 0.4873, 0.01], ["H", "2i", 0.0077, 0.0895, 0.8685], ["H", "2i", 0.0133, 0.3808, 0.8129], ["H", "2i", 0.0621, 0.6795, 0.7679], ["H", "2i", 0.1875, 0.8306, 0.8007], ["H", "2i", 0.2207, 0.0751, 0.6382], ["H", "2i", 0.2407, 0.2281, 0.4085], ["H", "2i", 0.2449, 0.2219, 0.1845], ["H", "2i", 0.2797, 0.3588, 0.831], ["H", "2i", 0.3932, 0.0583, 0.7705], ["H", "2i", 0.3885, 0.6573, 0.5643], ["H", "2i", 0.4218, 0.9636, 0.1186], ["H", "2i", 0.4117, 0.8066, 0.3309], ["Rh", "2i", 0.3764, 0.4897, 0.0053], ["C", "2i", 0.0081, 0.4343, 0.8962], ["C", "2i", 0.0168, 0.2089, 0.2005], ["C", "2i", 0.0547, 0.877, 0.8162], ["C", "2i", 0.0447, 0.9792, 0.1461], ["C", "2i", 0.154, 0.4217, 0.9064], ["C", "2i", 0.1885, 0.153, 0.1759], ["C", "2i", 0.216, 0.9211, 0.1249], ["C", "2i", 0.288, 1.0091, 0.1383], ["C", "2i", 0.3041, 0.1355, 0.5962], ["C", "2i", 0.3155, 0.2206, 0.4665], ["C", "2i", 0.3198, 0.7666, 0.0864], ["C", "2i", 0.4023, 0.1253, 0.6691], ["C", "2i", 0.4269, 0.295, 0.4081], ["C", "2i", 0.4451, 0.3798, 0.2655], ["C", "2i", 0.4745, 0.7154, 0.5184], ["C", "2i", 0.4874, 0.7996, 0.388], ["O", "2i", 0.0598, 1.0094, 0.498], ["O", "2i", 0.089, 0.6108, 0.489], ["O", "2i", 0.1927, 0.6672, 0.4229], ["O", "2i", 0.2436, 0.6952, 0.076], ["O", "2i", 0.3374, 0.4011, 0.2135], ["O", "2i", 0.4307, 0.5774, 0.7957], ["O", "2i", 0.4758, 0.7169, 0.0662]], "relaxed_in": "r²SCAN+rVV10", "before_relaxation": {"source": "a measured one from the Crystallography Open Database", "space_group": "P-1", "cell": {"a": 9.563, "b": 10.323, "c": 10.508, "alpha": 74.81, "beta": 64.13, "gamma": 63.79}, "sites": [["N", "2i", 0.1455, 0.4889, 0.0076], ["H", "2i", 0.0005, 0.0811, 0.8633], ["H", "2i", 0.0114, 0.3874, 0.8325], ["H", "2i", 0.0316, 0.7066, 0.7789], ["H", "2i", 0.1588, 0.8405, 0.8062], ["H", "2i", 0.2309, 0.0901, 0.6299], ["H", "2i", 0.2518, 0.2261, 0.412], ["H", "2i", 0.2568, 0.1947, 0.175], ["H", "2i", 0.2567, 0.3711, 0.8437], ["H", "2i", 0.384, 0.0823, 0.7553], ["H", "2i", 0.4047, 0.661, 0.5616], ["H", "2i", 0.4151, 0.9544, 0.1179], ["H", "2i", 0.4323, 0.7953, 0.3413], ["Rh", "2i", 0.377, 0.4924, 0.0037], ["C", "2i", 0.0045, 0.435, 0.9023], ["C", "2i", 0.0335, 0.1972, 0.1939], ["C", "2i", 0.043, 0.8828, 0.8202], ["C", "2i", 0.0513, 0.9748, 0.1451], ["C", "2i", 0.151, 0.4247, 0.9096], ["C", "2i", 0.2048, 0.1379, 0.1685], ["C", "2i", 0.2233, 0.9131, 0.1223], ["C", "2i", 0.2988, 0.9956, 0.1338], ["C", "2i", 0.3041, 0.1414, 0.5911], ["C", "2i", 0.3178, 0.2207, 0.4609], ["C", "2i", 0.3233, 0.7599, 0.0855], ["C", "2i", 0.3955, 0.1359, 0.6652], ["C", "2i", 0.429, 0.2928, 0.4016], ["C", "2i", 0.4495, 0.3741, 0.2592], ["C", "2i", 0.4785, 0.7118, 0.5232], ["C", "2i", 0.4957, 0.791, 0.3922], ["O", "2i", 0.0632, 0.9982, 0.4943], ["O", "2i", 0.0985, 0.6017, 0.5174], ["O", "2i", 0.171, 0.6603, 0.4204], ["O", "2i", 0.2462, 0.6936, 0.0735], ["O", "2i", 0.3425, 0.3969, 0.2063], ["O", "2i", 0.4258, 0.5861, 0.8013], ["O", "2i", 0.4788, 0.7096, 0.0661]]}}, "values": {"formation_energy_eV_per_atom": -0.215, "energy_above_hull_meV_per_atom": 377, "cohesive_energy_eV_per_atom": 5.13, "band_gap_eV": 0.54, "gap_is_direct": true, "least_direct_gap_eV": 0.54, "density_g_per_cm3": 1.82, "volume_Å3_per_atom": 10.7, "magnetic_order": "ferromagnetic", "kind_of_order_is_decided_in_this_method": false, "net_moment_μB_per_formula_unit": 3.0, "covalent_groups_of_non_metals_per_formula_unit": {"C4H4N2": 1, "C7H5O2": 4, "O2": 3}, "dimensions_of_bonding": 1, "is_polar": false, "nearest_neighbours_Å": {"H–C": 1.08, "O–O": 1.21, "C–O": 1.27, "N–C": 1.34, "C–C": 1.38, "Rh–O": 2.02}, "neighbours": {"N": "2 C at 1.34 Å (118° apart) and 1 Rh at 2.17 Å", "H1, H2, H3, H4, H5, H6, H7, H8, H9, H10, H11 and H12": "1 C at 1.08 to 1.09 Å", "Rh": "4 O (1 at 2.02 and 3 at 2.04 Å), 1 N at 2.17 Å and 1 Rh at 2.39 Å", "C1 and C5": "1 H at 1.08 Å, 1 N at 1.34 Å and 1 C at 1.38 Å (N–C–C 121°)", "C2, C3, C4, C6, C8, C9, C10, C12, C15 and C16": "1 H at 1.08 to 1.09 Å and 2 C at 1.39 to 1.40 Å (C–C–C 120 to 121°)", "C7 and C13": "3 C at 1.40 to 1.48 Å", "C11 and C14": "2 O at 1.27 Å (125 to 126° apart) and 1 C at 1.48 Å", "O1, O2 and O3": "1 O at 1.21 Å", "O4, O5, O6 and O7": "1 C at 1.27 Å and 1 Rh at 2.02 to 2.04 Å (C–O–Rh 118 to 120°)"}, "lowest_mixture_of_other_formulas": [{"formula": "C", "share_of_atoms": 0.399}, {"formula": "H2O", "space_group": "R-3", "share_of_atoms": 0.284, "formation_energy_eV_per_atom": -1.067, "structure_is_from": "the Materials Project"}, {"formula": "NH4HCO3", "space_group": "Pccn", "share_of_atoms": 0.27, "formation_energy_eV_per_atom": -0.965, "structure_is_from": "the Materials Project"}, {"formula": "Rh", "share_of_atoms": 0.027}, {"formula": "CO2", "space_group": "Pa-3", "share_of_atoms": 0.02, "formation_energy_eV_per_atom": -1.384, "structure_is_from": "the Materials Project"}], "energy_above_that_mixture_meV_per_atom": 377}, "measured": ["Measured at 40 K: a = 9.563 Å, b = 10.323 Å, c = 10.508 Å, α = 74.81°, β = 64.13° and γ = 63.79° (Journal of the American Chemical Society, 2008; COD 4108930). The relaxed volume is 5.1% smaller. In the measured cell, the relaxed fractional coordinates put the farthest atom 0.33 Å from its measured place. One O atom's nearest O in the measured crystal lies at 1.15 Å, and in the relaxed one those two lie 1.21 Å apart. Either the calculation or the measurement may be at fault, since published coordinates are often much less sure than the cell."], "notes_on_the_results": {"notes": ["The formula unit of a net moment is C16H12NO7Rh.", "The lowest orders that were compared lie within 1 meV per magnetic atom of each other, so in this method the crystal would order only below about 10 K, if at all, unless other pairs of spins couple more strongly.", "Its volume ends 5% smaller than in the measured structure from which it began. The calculation leaves out thermal and zero-point expansion.", "The strongest bonds, judged by their lengths, form chains and separate O₂ groups, and the shortest contact between those is H–H at 2.28 Å. That joins two of one kind of part, and not parts of different kinds. Between atoms other than H it is C–O at 3.10 Å.", "Started from a learned potential's guess instead, DFT ends with 10 of the 74 atoms over 0.15 Å from the places that are given, by up to 0.99 Å for O, and with other spins. That is 28 meV lower for all 74 atoms together.", "The magnetic order is undecided, since the lowest states are too close to rank with confidence.", "The band gap is direct, at the zone-boundary point k = (0, 0.5, 0). Both edges of the gap belong to the minority spin. The valence bands are as high at Γ, to within 0.01 eV. Here k is in the reciprocal axes of the conventional cell."]}, "run_times": {"relaxation_and_ground_state": ["The learned potential PET-MAD, first guess at the structure, which DFT may not use (74 atoms): 75 s on 4 vCPUs (AMD EPYC).", "r²SCAN+rVV10 single point, 50 runs: from 16 s (74 atoms, 3×3×3 k-mesh, light settings) to 2.7 min (148 atoms, 12 k-points, spin-polarised, light settings) on 16 vCPUs, summing to 40 min.", "r²SCAN+rVV10 relaxation, 9 runs (spin-polarised): from 71 s (74 atoms, 4×4×4 k-mesh, 2 steps) to 6.7 min (74 atoms, 4×4×4 k-mesh, 14 steps) on 16 vCPUs, summing to 25 min.", "r²SCAN+rVV10 single point, 3 runs (74 atoms, 3×3×3 k-mesh, spin-polarised, light settings): 61 to 72 s each on 16 vCPUs (AMD EPYC), summing to 3.2 min.", "r²SCAN+rVV10 single point with band energies, 2 runs (74 atoms, 4×4×4 k-mesh, spin-polarised): 81 s (bands at 37 k-points) and 2.8 min (bands at 124 k-points) on 16 vCPUs (AMD EPYC).", "Together these used 19 vCPU-hours."]}}